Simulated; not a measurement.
{"formula": "TaFeRuGe", "space_group": "F-43m", "property": "magnetic ground state among collinear orders", "method": {"name": "r²SCAN", "program": "dft", "known_error": "On metals of V to Ni other than oxides and halides in our tests, it told rightly whether a magnet has a net moment or is an antiferromagnet in 82 of 96, made strong magnets' net moments 14% too large on average, and gave moments to 13 of 22 that have no magnetic order. Its competing phases and elements may have used any of our builds. Put on one zero, their energies agreed within 0.13 meV per atom in nine of ten, but about one magnetic run in fifty ended in another state."}, "notes": ["The moments are spins alone, and a site's is that within a sphere whose radius is about 0.4 of its atom's shortest bond.", "The values with spin–orbit coupling rest on a further run, with no atom moved and the spins started along c. All the others leave it out.", "r²SCAN puts the magnetic metals Cr, Fe and Co too low in energy beside many of their compounds, so one that has been made can seem unstable, most of all where that element is among its competing phases.", "Plain r²SCAN's moments in the antiferromagnetic metals that we tested were about right where the measured ones are large, but 1 to 2 μB too high where those are about 2 μB or less. Plain r²SCAN also gives moments, small or large, to many metals that have no magnetic order."], "caution": "Some of these results are doubtful; see the notes after them.", "structure": {"cell": {"a": 6.077}, "sites": [["Ta", "4a", 0, 0, 0], ["Fe", "4c", 0.25, 0.25, 0.25], ["Ru", "4d", 0.75, 0.75, 0.75], ["Ge", "4b", 0.5, 0.5, 0.5]], "relaxed_in": "r²SCAN", "starting_structure": "a calculated one from the Open Quantum Materials Database"}, "values": {"magnetic_order": "antiferromagnetic", "kind_of_order_is_decided_in_this_method": true, "net_moment_μB_per_formula_unit": 0.0, "site_moments_μB": {"Fe": [1.98, -1.98], "Ru": [0.14, -0.14]}, "with_spin_orbit": {"sizes_of_spin_moments_μB": {"Fe": 1.98}}, "without_it_on_the_same_k_points": {"sizes_of_spin_moments_μB": {"Fe": 1.98}}, "list_of_orders": [{"order": "the ground state's order (spins opposed in 2/3 of the Fe–Fe pairs at 4.28 Å and none at 6.06 Å)", "energy_meV_per_magnetic_atom": -145}, {"order": "spins opposed in 2/3 of the Fe–Fe pairs at 4.28 Å and 1/3 at 6.06 Å", "energy_meV_per_magnetic_atom": -99}, {"order": "parallel spins (1.3 μB on Fe)", "energy_meV_per_magnetic_atom": 0}, {"order": "spins opposed in half of the Fe–Fe pairs at 4.28 Å and all at 6.06 Å", "energy_meV_per_magnetic_atom": 53}]}, "ground_state": {"method": "r²SCAN", "program": "dft", "energy_above_hull_meV_per_atom": 102}, "notes_on_the_results": {"notes": ["By their coarse meshes of k-points, the list's energies can be several meV off.", "Spins are opposed in 2/3 of the Fe–Fe pairs at 4.30 Å and in none at 6.08 Å. The spins form alternating (100) layers, 3.0 Å apart.", "This is the lowest state found from nine collinear starts. The list's distances and energies, per Fe, are from rougher runs with fewer k-points, on the structure relaxed from parallel spins. With the two compared states relaxed and with the full k-points, this state lies 150 meV per Fe below parallel spins. The list leaves out the state without moments, which lies at +442.", "In its magnetic order, a distortion strains the crystal by up to 1.2%, which is averaged out in the structure that is given."]}}